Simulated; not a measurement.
{"material": "amorphous SiO₂/largely crystalline HfO₂ with an oxide layer of 50% P and 50% V, at 10.9×10¹⁴ cations/cm²", "family": "thinner and thicker dipole layers between amorphous silica and largely crystalline hafnia", "design": {"dopant": "P", "codopant": "V", "share": 50, "cations": 12}, "added_cations_1e14_per_cm2": {"P": 5.44, "V": 5.44}, "method": "Learned potentials made this structure. NEP89 quenched the two films, and PET-MAD relaxed them, and then, with every mass set to 25 u, melted the middle of the stack at 5000 K, held it at 3200 K for 4.5 ps, cooled it to 1400 K in 9 ps and then to 100 K, and relaxed it. r²SCAN at 500 eV (PAW, Γ point, dipole correction) then relaxed it for up to 12 steps, towards 0.12 eV/Å. Atoms tagged 0 stayed where the potentials put them, and those tagged 2 moved as one body. The undoped stacks' and crystalline oxides' values were calculated beforehand in the DFT code, with the same PAW files. A threshold shift is the vacuum step of a blank, which is the same stack with a layer of HfO₂, less this stack's. In trials with P alone, at eight cations a cell, no chain of bonds joined the silica to the hafnia in 3 of 16 cells. The shift of such a cell is that of two separate faces with the oxide between them, and not of a bonded gate stack. The blank's layer has as many cations as this one. What HSE06 adds to the blank is taken from a blank with eight. No cell was tested for whether bonds still join the silica to the hafnia.", "check_against_measurements": "At this dose the method failed its check. With La, Al and Y, mean shifts from the blank were 0.37 V off, where predicting no shift gives 0.29, though the three came out in the measured order. From the stack with no layer, which wasn't the check's zero, they were 0.20 V off. The measured values were interpolated or scaled from other doses, and the other elements and quantities are unchecked at this one. No measured shift was compared for P. No measured shift was compared for V.", "limits": "There is no silicon channel, gate metal or fixed charge, and the layer was put at the interface by hand. The potentials have no explicit long-range electrostatics. PET-MAD's energies favour large dipoles more than r²SCAN's do, so it probably exaggerates differences between layers. The slab's free faces can set its gap. The melt's height is fixed by an assumed volume for each oxide, which the added thickness mostly repeats.", "note": "This is one small glass. Its step scatters from glass to glass by 0.6 to 1.2 V, depending on the layer, so only the mean of many is a prediction. A state's shares are as the DFT code divides it among the atoms, and another division would give other shares.", "zero_of_the_shifts": "The blank only adds HfO₂ to HfO₂, which should shift nothing, yet its vacuum step lies 0.41 ± 0.05 V from that of the stack with no layer, for an unknown cause. So the zero of these shifts is unsure by about that much, and those from the blank were mostly more negative than the measured ones.", "r2SCAN": {"vacuum_step_hafnia_less_silica_eV": 0.19, "slab_gap_eV": 1.79, "highest_filled_state_shares": {"O": 0.96, "Si": 0.0, "Hf": 0.04, "V": 0.0, "P": 0.0}, "lowest_empty_state_shares": {"O": 0.26, "Si": 0.0, "Hf": 0.01, "V": 0.72, "P": 0.01}, "threshold_shift_V": -1.66, "largest_force_left_eV_per_angstrom": 0.169, "dopants": {"P": {"effective_coordination_number": 3.91, "oxygen_bond_angstrom": 1.536, "share_of_its_oxygens_on_Si": 0.17, "share_of_its_oxygens_on_Hf": 0.48}, "V": {"effective_coordination_number": 3.75, "oxygen_bond_angstrom": 1.707, "share_of_its_oxygens_on_Si": 0.04, "share_of_its_oxygens_on_Hf": 0.57}}, "Si_O_Si_bridges": 45, "oxygens_on_one_Si": 6, "O_O_bonds": 0}, "structure_from_the_learned_potentials": {"cell_angstrom": [10.5, 10.5, 32.0], "elements": "O O O O O Si Si O Si Si Si O Si Si O O O Si O Si Si O O Si Si Si O O O O O Si O O O O O O O O Si O O O Si O O O O O O O O Si O O O Si Si O Si Si Si O Si O Si O O O O O Hf O O O Hf O Hf O O O O O O O Hf O O O Hf Hf O O O O Hf O O O O O O Hf Hf O Hf O Hf O O Hf O O Hf Hf O O Hf O Hf O Hf O Hf O Hf O O Hf O Hf O O Hf O O O O O O O Hf Hf O V O O O V O P O O P O O V O V V O O P O O O O O O O O O P O P V O O O O O P O O O", "tags": "101011000000111100101101001100010011001110100001010111001011010010110110211222221212112212212221212111111112222111222112211211122212121221211211111111111111111111111111111111111111111111", "positions_angstrom": [[9.638, 9.166, 12.449], [6.463, 9.793, 5.286], [10.001, 4.621, 18.941], [7.145, 3.904, 5.667], [6.861, 5.198, 12.8], [9.377, 0.899, 9.094], [5.062, 9.721, 6.124], [4.737, 3.018, 6.21], [2.286, 0.317, 6.204], [1.471, 7.931, 7.472], [6.609, 5.971, 8.559], [3.157, 4.156, 7.94], [1.857, 7.001, 10.293], [9.874, 5.815, 11.667], [1.221, 7.845, 9.068], [4.702, 4.385, 11.905], [5.326, 6.929, 8.184], [5.747, 4.28, 6.402], [8.715, 6.83, 12.036], [3.699, 2.698, 7.4], [0.058, 10.262, 11.721], [4.611, 1.797, 11.144], [3.79, 0.089, 5.568], [6.283, 4.71, 11.352], [8.681, 3.822, 6.235], [6.807, 9.943, 8.553], [10.104, 10.374, 10.143], [3.026, 7.964, 10.832], [4.597, 8.189, 6.014], [6.177, 4.528, 7.952], [0.676, 4.201, 8.579], [3.604, 1.663, 9.913], [8.748, 3.639, 7.854], [8.982, 10.395, 5.347], [0.692, 6.685, 11.355], [6.559, 5.766, 10.186], [1.889, 9.407, 6.915], [8.011, 6.479, 7.838], [9.689, 2.327, 9.797], [7.748, 0.703, 9.024], [2.165, 4.188, 9.199], [4.516, 2.015, 8.618], [5.787, 2.506, 13.213], [9.978, 0.842, 7.563], [9.97, 1.032, 5.947], [5.452, 10.163, 7.663], [8.366, 7.775, 5.524], [2.433, 2.806, 10.043], [2.732, 6.909, 7.22], [1.649, 9.893, 11.899], [0.962, 0.732, 5.339], [4.53, 9.681, 11.856], [3.059, 0.137, 9.914], [3.06, 9.552, 11.154], [9.45, 2.54, 5.588], [2.49, 1.681, 7.077], [6.964, 8.591, 12.315], [7.912, 9.303, 5.865], [6.106, 9.599, 11.465], [6.309, 9.203, 9.892], [9.066, 6.73, 6.579], [8.424, 8.189, 12.892], [4.341, 6.862, 6.875], [4.889, 5.607, 5.97], [6.109, 1.96, 11.676], [9.337, 5.275, 5.897], [9.714, 3.802, 9.166], [6.84, 0.561, 11.687], [0.046, 7.358, 6.909], [2.497, 5.546, 9.984], [9.43, 4.862, 10.398], [7.828, 9.237, 7.499], [9.518, 9.481, 25.174], [9.138, 1.315, 21.59], [2.986, 2.882, 16.7], [0.13, 0.731, 24.895], [6.849, 7.731, 26.265], [5.698, 2.481, 26.704], [4.258, 2.479, 25.185], [2.89, 9.472, 26.647], [9.468, 9.744, 23.12], [0.446, 5.981, 26.71], [10.176, 4.95, 13.016], [5.698, 5.984, 26.704], [3.301, 2.923, 13.497], [0.202, 2.45, 23.274], [6.85, 4.232, 26.27], [2.888, 5.976, 26.658], [0.322, 9.991, 20.697], [0.131, 4.229, 24.898], [9.515, 2.481, 25.177], [6.473, 6.819, 19.031], [2.853, 0.729, 24.699], [5.378, 4.229, 24.888], [2.889, 2.472, 26.663], [8.542, 4.268, 21.256], [9.516, 5.981, 25.173], [1.944, 1.702, 21.625], [0.446, 2.478, 26.714], [7.839, 1.448, 17.175], [3.305, 7.369, 21.387], [3.266, 4.817, 21.882], [5.418, 6.931, 14.038], [0.434, 0.536, 22.591], [7.654, 0.339, 22.612], [5.138, 5.603, 19.962], [7.375, 7.206, 22.691], [5.38, 7.727, 24.879], [4.261, 5.977, 25.184], [2.856, 7.717, 24.699], [8.137, 2.485, 26.642], [9.714, 5.837, 21.1], [3.497, 10.068, 20.692], [0.638, 4.29, 21.312], [1.598, 7.726, 26.284], [1.596, 4.226, 26.29], [8.106, 4.231, 24.685], [8.003, 2.727, 19.257], [2.26, 2.081, 15.146], [8.106, 0.735, 24.685], [6.847, 0.732, 26.268], [5.485, 8.38, 19.486], [3.882, 9.317, 18.661], [8.137, 9.482, 26.635], [1.908, 3.399, 22.71], [3.848, 2.573, 23.055], [4.186, 1.49, 21.421], [2.853, 4.219, 24.706], [0.447, 9.479, 26.711], [4.263, 9.477, 25.176], [4.397, 9.466, 23.049], [1.598, 0.727, 26.286], [9.144, 3.172, 14.364], [0.134, 7.732, 24.89], [9.652, 2.933, 20.478], [5.698, 9.481, 26.698], [8.138, 5.985, 26.637], [5.549, 6.21, 22.669], [8.108, 7.729, 24.683], [6.115, 3.233, 17.681], [6.094, 1.218, 21.874], [5.376, 0.731, 24.883], [6.528, 7.946, 15.557], [4.314, 2.097, 17.961], [8.394, 6.413, 17.969], [3.183, 9.002, 22.042], [0.212, 9.016, 18.147], [6.996, 9.034, 22.344], [9.954, 5.288, 15.552], [4.353, 5.959, 21.434], [0.325, 7.199, 19.942], [7.581, 2.886, 17.808], [0.474, 1.143, 15.313], [7.865, 6.843, 20.732], [6.171, 5.625, 14.152], [5.698, 0.396, 18.747], [5.023, 4.506, 14.399], [10.142, 10.331, 19.261], [0.537, 6.608, 17.506], [9.682, 1.418, 14.202], [7.203, 0.052, 18.08], [10.438, 1.434, 18.97], [4.218, 2.615, 19.878], [0.87, 7.644, 18.586], [5.163, 1.049, 16.269], [9.289, 6.358, 22.946], [4.268, 9.194, 16.654], [3.274, 0.289, 14.886], [8.481, 3.852, 17.039], [1.089, 3.68, 14.57], [8.364, 10.132, 19.345], [7.24, 9.288, 17.027], [5.938, 6.943, 17.174], [4.562, 10.314, 15.6], [6.852, 3.233, 10.978], [4.619, 3.539, 13.246], [9.548, 5.356, 17.491], [3.113, 0.551, 18.243], [10.324, 1.148, 12.553], [2.371, 7.941, 18.661], [5.576, 9.612, 14.692], [7.156, 5.686, 15.243], [10.218, 4.304, 14.436], [1.753, 9.447, 22.771], [8.226, 8.03, 14.467], [8.463, 0.472, 14.492]]}, "structure_after_r2SCAN": {"cell_angstrom": [10.5, 10.5, 32.0], "elements": "O O O O O Si Si O Si Si Si O Si Si O O O Si O Si Si O O Si Si Si O O O O O Si O O O O O O O O Si O O O Si O O O O O O O O Si O O O Si Si O Si Si Si O Si O Si O O O O O Hf O O O Hf O Hf O O O O O O O Hf O O O Hf Hf O O O O Hf O O O O O O Hf Hf O Hf O Hf O O Hf O O Hf Hf O O Hf O Hf O Hf O Hf O Hf O O Hf O Hf O O Hf O O O O O O O Hf Hf O V O O O V O P O O P O O V O V V O O P O O O O O O O O O P O P V O O O O O P O O O", "tags": "101011000000111100101101001100010011001110100001010111001011010010110110211222221212112212212221212111111112222111222112211211122212121221211211111111111111111111111111111111111111111111", "positions_angstrom": [[9.659, 9.205, 12.412], [6.463, 9.793, 5.286], [10.561, 4.652, 18.476], [7.145, 3.904, 5.667], [6.792, 5.372, 12.791], [9.383, 0.919, 9.1], [5.062, 9.721, 6.124], [4.737, 3.018, 6.21], [2.286, 0.317, 6.204], [1.471, 7.931, 7.472], [6.609, 5.971, 8.559], [3.157, 4.156, 7.94], [1.897, 7.03, 10.277], [9.939, 5.838, 11.642], [1.244, 7.877, 9.063], [4.696, 4.411, 11.899], [5.326, 6.929, 8.184], [5.747, 4.28, 6.402], [8.795, 6.813, 12.127], [3.699, 2.698, 7.4], [0.107, 10.293, 11.717], [4.657, 1.833, 11.151], [3.79, 0.089, 5.568], [6.277, 4.771, 11.38], [8.681, 3.822, 6.235], [6.807, 9.943, 8.553], [10.143, 10.416, 10.138], [3.093, 7.974, 10.789], [4.597, 8.189, 6.014], [6.177, 4.528, 7.952], [0.676, 4.201, 8.579], [3.633, 1.686, 9.938], [8.748, 3.639, 7.854], [8.982, 10.395, 5.347], [0.722, 6.752, 11.325], [6.566, 5.787, 10.178], [1.889, 9.407, 6.915], [8.011, 6.479, 7.838], [9.672, 2.354, 9.8], [7.757, 0.707, 9.009], [2.167, 4.194, 9.2], [4.516, 2.015, 8.618], [5.824, 2.592, 13.242], [9.978, 0.842, 7.563], [9.97, 1.032, 5.947], [5.452, 10.163, 7.663], [8.366, 7.775, 5.524], [2.457, 2.825, 10.056], [2.732, 6.909, 7.22], [1.679, 9.855, 11.875], [0.962, 0.732, 5.339], [4.559, 9.695, 11.868], [3.1, 0.159, 9.93], [3.103, 9.555, 11.152], [9.45, 2.54, 5.588], [2.49, 1.681, 7.077], [7.019, 8.573, 12.253], [7.912, 9.303, 5.865], [6.138, 9.634, 11.492], [6.301, 9.25, 9.904], [9.066, 6.73, 6.579], [8.472, 8.219, 12.887], [4.341, 6.862, 6.875], [4.889, 5.607, 5.97], [6.142, 2.011, 11.72], [9.337, 5.275, 5.897], [9.711, 3.824, 9.167], [6.862, 0.602, 11.719], [0.046, 7.358, 6.909], [2.503, 5.563, 9.962], [9.44, 4.927, 10.357], [7.828, 9.237, 7.499], [9.657, 9.967, 25.098], [9.412, 1.879, 21.51], [3.085, 3.113, 16.67], [0.27, 1.218, 24.818], [6.988, 8.217, 26.189], [5.837, 2.967, 26.628], [4.398, 2.966, 25.108], [3.029, 9.959, 26.57], [9.648, 10.232, 23.025], [0.585, 6.468, 26.634], [10.37, 4.872, 12.874], [5.838, 6.471, 26.628], [3.348, 2.946, 13.52], [0.503, 2.925, 23.257], [6.989, 4.718, 26.194], [3.028, 6.462, 26.582], [0.478, 10.398, 20.617], [0.27, 4.716, 24.821], [9.654, 2.968, 25.101], [6.838, 7.146, 19.05], [2.992, 1.216, 24.623], [5.517, 4.716, 24.812], [3.028, 2.958, 26.587], [8.777, 4.865, 20.639], [9.656, 6.468, 25.097], [2.15, 2.125, 21.527], [0.585, 2.965, 26.638], [8.025, 1.782, 16.927], [3.639, 7.825, 21.289], [3.522, 5.281, 21.821], [5.414, 7.074, 14.13], [0.647, 1.026, 22.525], [7.886, 0.869, 22.514], [5.447, 5.961, 19.919], [7.597, 7.767, 22.627], [5.519, 8.214, 24.803], [4.4, 6.464, 25.108], [2.995, 8.204, 24.622], [8.276, 2.971, 26.566], [9.958, 6.337, 21.042], [3.709, 10.442, 20.517], [0.797, 4.713, 21.209], [1.737, 8.213, 26.207], [1.735, 4.712, 26.214], [8.245, 4.717, 24.609], [8.264, 2.942, 19.053], [2.366, 2.138, 15.221], [8.245, 1.222, 24.609], [6.986, 1.218, 26.191], [5.816, 8.717, 19.425], [4.2, 9.566, 18.553], [8.276, 9.968, 26.559], [2.143, 3.845, 22.6], [4.054, 3.012, 22.96], [4.41, 1.845, 21.389], [2.992, 4.705, 24.63], [0.586, 9.965, 26.635], [4.402, 9.964, 25.1], [4.522, 10.112, 22.935], [1.737, 1.214, 26.209], [9.248, 3.265, 14.34], [0.273, 8.218, 24.813], [9.947, 3.373, 20.205], [5.837, 9.967, 26.621], [8.277, 6.471, 26.561], [5.831, 6.679, 22.591], [8.247, 8.215, 24.606], [6.293, 3.49, 17.566], [6.34, 1.737, 21.742], [5.515, 1.218, 24.806], [6.56, 8.228, 15.532], [4.506, 2.357, 17.85], [8.778, 6.553, 18.119], [3.388, 9.458, 21.92], [0.56, 9.362, 18.041], [7.144, 9.589, 22.312], [10.134, 5.495, 15.338], [4.646, 6.387, 21.363], [0.643, 7.5, 19.769], [7.774, 3.192, 17.636], [0.554, 1.207, 15.359], [8.172, 7.463, 20.707], [6.163, 5.761, 14.195], [5.962, 0.681, 18.508], [4.998, 4.63, 14.385], [10.447, 10.698, 19.117], [0.779, 6.963, 17.305], [9.809, 1.509, 14.205], [7.498, 0.373, 17.885], [10.761, 1.804, 18.828], [4.368, 2.847, 19.754], [1.172, 7.953, 18.406], [5.243, 1.368, 16.022], [9.447, 6.751, 22.888], [4.703, 9.393, 16.513], [3.354, 0.342, 14.835], [8.622, 4.206, 16.896], [1.186, 3.7, 14.579], [8.667, 10.501, 19.147], [7.537, 9.614, 16.827], [6.285, 7.237, 17.194], [4.75, 10.556, 15.43], [6.886, 3.296, 11.032], [4.643, 3.611, 13.271], [9.866, 5.601, 17.313], [3.374, 0.728, 17.998], [10.455, 1.184, 12.559], [2.69, 8.188, 18.469], [5.747, 9.914, 14.466], [7.183, 5.719, 15.236], [10.353, 4.369, 14.354], [1.924, 9.861, 22.599], [8.253, 8.134, 14.459], [8.585, 0.56, 14.442]]}, "run_times": ["melt and quench of 2 cells with the learned potential PET-MAD, 64 runs (186 atoms): 2,482 to 6,458 s each on 4 vCPUs (AMD EPYC, Intel Xeon).", "r²SCAN relaxation, 127 runs (186 atoms): 178 to 1,046 s each on 16 vCPUs (AMD EPYC, Intel Xeon).", "HSE06 single point, 4 runs (186 atoms): 775 to 1,343 s each on 16 vCPUs (AMD EPYC, Intel Xeon)."]}